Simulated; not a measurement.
{"material": "HfO2 with Sc on 12.5% of the cation sites and Mo on 6.25% of the cation sites, stress-free", "series": ["Fluorite oxides with 4 Sc on cation sites and 2 Mo on cation sites, in a cell of 32 formula units, stress-free: the host changes", "HfO2 with 4 X on cation sites and 2 Mo on cation sites, in a cell of 32 formula units, stress-free: the element X changes", "HfO2 with 2n Sc on cation sites and n Mo on cation sites, in a cell of 32 formula units, stress-free: the number n changes"], "method": "Plane-wave PAW DFT in our DFT code, with static nuclei, in a neutral periodic cell of 32 formula units, Hf26Sc4Mo2O64. Structures were searched with the learned potential PET-MAD, which also proposed the steps, and relaxed on r²SCAN+rVV10's forces at the k-point (¼, ¼, ¼). Values in r²SCAN, PBEsol and LDA are each relaxed again in that functional, on its own lattice, and HSE06's are single points on the r²SCAN+rVV10 structures. Energies, gaps and charges are taken on four k-points that include Γ, after a search for lower electronic states, which also tries spin in the main method, and in the others if the gap is narrow. A gap is between the last filled and the first empty level there, a defect's included. The smooth cutoff is centred at 570 eV, or 510 eV in HSE06. The cell's edges are free and its angles held, but for the monoclinic phase's own. The polar phase's long axis is a, its polar and spacer layers alternate along b, and its polar axis is c. Space groups are those of the pure oxides. Each phase was tested for a plateau by relaxing its atoms further, towards 0.001 eV/Å, and then its cell if they moved, and any fall of over 0.5 meV per formula unit was kept. The cations are in one fixed quasi-random arrangement. Coordinations are Hoppe's effective ones, with their weighted bond lengths. The search for the tetragonal phase leans against forms in which Hf and Zr lose their eighth bond, and of two searches for a sevenfold phase, one that keeps it whole is preferred to one that half collapses. Two cells' levels are lined up by the mean electrostatic potential at their O atoms. There is no vibrational, surface or interface energy.", "known_errors": ["The checks against measurements give mean differences, for r²SCAN+rVV10 unless another method is named. Our marks were set beforehand. A value's is in brackets, and changes between compositions or stresses have to be within 50% of their size, with 80% going the right way.", "The polar phase's lattice constants, against measured ones of HfO2 with Ce, Y or Zr and of ZrO2: 0.6% off on 16 values (mark 1%). This met our marks.", "The HSE06 gap, against a film of Hf0.5Zr0.5O2: 6% too high on 1 value (mark 10%). This met our marks.", "The tetragonal phase's energy over the monoclinic's at 0 K, against the heats of that change in hot HfO2 and ZrO2: 28% too high on 2 values (mark 30%); the change is 98% off. This missed our marks.", "Whether the dopants with which one lab found a high remanent polarisation (Y, La, Sr, Ba, Nd, Sm and Er) favour polar over monoclinic HfO2, at 6.25%, more than those with a low one (Al, Ga, In, Mg, Co and Ni): 42 of 42 pairs go the right way. This met our marks. The order within either group wasn't tested.", "Which way HfO2's phases move with more Y, Sr, Ba, Mg or Ce, against experiment: 5 of 6 go the right way. This met our marks. The wrong one is Mg's.", "Other dopants weren't checked, nor the effects of vacancies or strain.", "VASP's r²SCAN+rVV10 differs by 6% on 23 energies (of 36 meV per formula unit on average).", "In undoped crystals, on 33 energies (of 47 meV per formula unit on average), the differences from the RPA are 6% for r²SCAN+rVV10, 33% for r²SCAN, 13% for PBEsol, 35% for LDA and 50% for HSE06.", "A doped cell's stress-free phases are searched twice, the second time harder. So a lower form may remain.", "Another quasi-random arrangement of the dopants changed 84 energies between phases by 24% on average, and 28 meV per formula unit at most."], "doubts": ["Some of these results are doubtful; see the notes after them."], "energy_over_the_polar_phase_meV_per_formula_unit": {"monoclinic (P2₁/c)": {"r²SCAN+rVV10": -48.0, "r²SCAN": -61.5, "PBEsol": -64.0, "LDA": -56.9, "HSE06": -66.5, "methods_agree_on_the_sign": "yes"}, "antipolar orthorhombic (Pbca)": {"r²SCAN+rVV10": -9.5, "r²SCAN": -3.7, "PBEsol": -7.1, "LDA": -11.5, "HSE06": 0.9, "methods_agree_on_the_sign": "too close to tell"}, "tetragonal (P4₂/nmc)": {"r²SCAN+rVV10": 26.9, "r²SCAN": 27.3, "PBEsol": 23.7, "LDA": 21.9, "HSE06": 15.8, "methods_agree_on_the_sign": "yes"}, "non-polar orthorhombic (Pbcn)": {"r²SCAN+rVV10": 36.4, "r²SCAN": -5.6, "PBEsol": 32.6, "LDA": 91.0, "HSE06": -32.9, "methods_agree_on_the_sign": "no"}}, "lowest_of_these": {"r²SCAN+rVV10": "monoclinic", "r²SCAN": "monoclinic", "PBEsol": "monoclinic", "LDA": "monoclinic", "HSE06": "monoclinic"}, "r²SCAN+rVV10_over_the_polar_phase_in_two_other_quasi_random_arrangements_searched_once_meV_per_formula_unit": [{"monoclinic": -45.0, "antipolar": -13.5, "tetragonal": 30.0, "Pbcn": 36.4}, {"monoclinic": -34.4, "antipolar": -18.6, "tetragonal": 35.8, "Pbcn": 36.1}], "changes": {"from": "HfO2, stress-free", "the monoclinic (P2₁/c) phase's energy over the polar phase's, in meV per formula unit": {"r²SCAN+rVV10": -3.8, "r²SCAN": 0.2, "PBEsol": -3.2, "LDA": -7.3, "HSE06": 2.8, "methods_agree_on_the_sign": "no"}, "the antipolar orthorhombic (Pbca) phase's energy over the polar phase's, in meV per formula unit": {"r²SCAN+rVV10": 10.3, "r²SCAN": 12.3, "PBEsol": 9.6, "LDA": 7.1, "HSE06": 14.3, "methods_agree_on_the_sign": "yes"}, "the tetragonal (P4₂/nmc) phase's energy over the polar phase's, in meV per formula unit": {"r²SCAN+rVV10": -54.4, "r²SCAN": -55.4, "PBEsol": -51.6, "LDA": -46.4, "HSE06": -61.4, "methods_agree_on_the_sign": "yes"}, "the non-polar orthorhombic (Pbcn) phase's energy over the polar phase's, in meV per formula unit": {"r²SCAN+rVV10": -29.5, "r²SCAN": -26.0, "PBEsol": -30.0, "LDA": -32.0, "HSE06": -28.8, "methods_agree_on_the_sign": "yes"}, "the polar phase's gap, in eV": {"r²SCAN+rVV10": -2.99, "r²SCAN": -2.95, "PBEsol": -2.65, "LDA": -2.68, "HSE06": -3.19, "methods_agree_on_the_sign": "yes"}, "the polar phase's last filled and first empty levels, in eV": {"HSE06": [0.18, -3.01]}}, "phases": {"polar orthorhombic (Pca2₁)": {"search": "PET-MAD relaxed 51 starts, of which 51 kept this phase, and r²SCAN+rVV10 refined 2.", "r²SCAN+rVV10": {"a_b_c_A": [5.237, 5.005, 5.035], "volume_per_cation_site_A3": 33.0, "by_element": {"Sc": {"coordination": 6.5, "bond_A": 2.148, "bader_charge_e": 2.13}, "Hf": {"coordination": 6.6, "bond_A": 2.125, "bader_charge_e": 2.73}, "Mo": {"coordination": 5.4, "bond_A": 1.917, "bader_charge_e": 2.84}, "O": {"coordination": 3.3, "bond_A": 2.105, "bader_charge_e": -1.33}}, "mean_anion_shifts_from_fluorite_A": {"tetragonal_along_a": 0.364, "polar_along_c": 0.268, "antipolar_along_c": 0.276}, "rms_shift_from_the_pure_phase_A": 0.09}, "r²SCAN": {"a_b_c_A": [5.259, 5.019, 5.051]}, "PBEsol": {"a_b_c_A": [5.233, 5.004, 5.033]}, "LDA": {"a_b_c_A": [5.179, 4.961, 4.987]}, "gap_eV": {"r²SCAN+rVV10": 1.99, "r²SCAN": 2.03, "PBEsol": 1.73, "LDA": 1.69, "HSE06": 2.95}}, "monoclinic (P2₁/c)": {"search": "PET-MAD relaxed 51 starts, of which 51 kept this phase, and r²SCAN+rVV10 refined 2.", "r²SCAN+rVV10": {"a_b_c_A": [5.237, 5.071, 5.171], "angles_deg": [90.0, 90.0, 99.2], "volume_per_cation_site_A3": 33.89, "by_element": {"Sc": {"coordination": 6.5, "bond_A": 2.143, "bader_charge_e": 2.12}, "Hf": {"coordination": 6.7, "bond_A": 2.121, "bader_charge_e": 2.72}, "Mo": {"coordination": 5.9, "bond_A": 1.954, "bader_charge_e": 2.85}, "O": {"coordination": 3.3, "bond_A": 2.109, "bader_charge_e": -1.33}}}, "r²SCAN": {"a_b_c_A": [5.279, 5.096, 5.168], "angles_deg": [90.0, 90.0, 99.4]}, "PBEsol": {"a_b_c_A": [5.249, 5.078, 5.162], "angles_deg": [90.0, 90.0, 99.6]}, "LDA": {"a_b_c_A": [5.189, 5.029, 5.126], "angles_deg": [90.0, 90.0, 99.5]}, "gap_eV": {"r²SCAN+rVV10": 1.95, "r²SCAN": 1.92, "PBEsol": 1.66, "LDA": 1.68, "HSE06": 2.9}, "last_filled_and_first_empty_levels'_shifts_from_the_polar_phase_eV": {"HSE06": [0.05, -0.01]}}, "antipolar orthorhombic (Pbca)": {"search": "PET-MAD relaxed 51 starts, of which 51 kept this phase, and r²SCAN+rVV10 refined 2.", "r²SCAN+rVV10": {"a_b_c_A": [5.208, 4.979, 5.036], "volume_per_cation_site_A3": 32.65, "by_element": {"Sc": {"coordination": 6.7, "bond_A": 2.159, "bader_charge_e": 2.14}, "Hf": {"coordination": 6.7, "bond_A": 2.128, "bader_charge_e": 2.73}, "Mo": {"coordination": 6.0, "bond_A": 1.953, "bader_charge_e": 2.85}, "O": {"coordination": 3.3, "bond_A": 2.111, "bader_charge_e": -1.33}}}, "r²SCAN": {"a_b_c_A": [5.219, 4.995, 5.052]}, "PBEsol": {"a_b_c_A": [5.205, 4.978, 5.034]}, "LDA": {"a_b_c_A": [5.162, 4.933, 4.988]}, "gap_eV": {"r²SCAN+rVV10": 2.0, "r²SCAN": 2.01, "PBEsol": 1.73, "LDA": 1.7, "HSE06": 2.96}, "last_filled_and_first_empty_levels'_shifts_from_the_polar_phase_eV": {"HSE06": [-0.1, -0.1]}}, "tetragonal (P4₂/nmc)": {"search": "PET-MAD relaxed 99 starts, of which 99 kept this phase, and r²SCAN+rVV10 refined 7.", "r²SCAN+rVV10": {"a_b_c_A": [5.16, 5.067, 5.046], "volume_per_cation_site_A3": 32.98, "by_element": {"Sc": {"coordination": 6.9, "bond_A": 2.181, "bader_charge_e": 2.14}, "Hf": {"coordination": 6.7, "bond_A": 2.136, "bader_charge_e": 2.74}, "Mo": {"coordination": 4.5, "bond_A": 1.833, "bader_charge_e": 2.85}, "O": {"coordination": 3.2, "bond_A": 2.107, "bader_charge_e": -1.33}}, "rms_shift_from_the_pure_phase_A": 0.3, "share_of_Hf_and_Zr_with_eight_bonds_of_those_that_vacancies_allow": 0.42}, "r²SCAN": {"a_b_c_A": [5.181, 5.079, 5.057]}, "PBEsol": {"a_b_c_A": [5.153, 5.066, 5.043]}, "LDA": {"a_b_c_A": [5.097, 5.023, 5.002]}, "gap_eV": {"r²SCAN+rVV10": 2.57, "r²SCAN": 2.58, "PBEsol": 2.27, "LDA": 2.27, "HSE06": 3.61}, "last_filled_and_first_empty_levels'_shifts_from_the_polar_phase_eV": {"HSE06": [-0.12, 0.54]}}, "non-polar orthorhombic (Pbcn)": {"search": "PET-MAD relaxed 51 starts, of which 51 kept this phase, and r²SCAN+rVV10 refined 2.", "r²SCAN+rVV10": {"a_b_c_A": [5.713, 4.882, 5.188], "volume_per_cation_site_A3": 36.18, "by_element": {"Sc": {"coordination": 5.7, "bond_A": 2.097, "bader_charge_e": 2.14}, "Hf": {"coordination": 5.7, "bond_A": 2.075, "bader_charge_e": 2.73}, "Mo": {"coordination": 5.0, "bond_A": 1.877, "bader_charge_e": 2.88}, "O": {"coordination": 2.8, "bond_A": 2.054, "bader_charge_e": -1.33}}}, "r²SCAN": {"a_b_c_A": [5.743, 4.885, 5.207]}, "PBEsol": {"a_b_c_A": [5.716, 4.883, 5.186]}, "LDA": {"a_b_c_A": [5.644, 4.857, 5.134]}, "gap_eV": {"r²SCAN+rVV10": 2.52, "r²SCAN": 2.53, "PBEsol": 2.26, "LDA": 2.25, "HSE06": 3.49}, "last_filled_and_first_empty_levels'_shifts_from_the_polar_phase_eV": {"HSE06": [-0.31, 0.22]}}}, "r²SCAN+rVV10_structure_of_the_polar_phase": {"cell_A": [[10.474, 0.0, 0.0], [0.0, 10.01, 0.0], [0.0, 0.0, 10.071]], "fractional_positions": {"Sc": "0.0151 0.0070 0.9985; 0.5230 0.5098 0.5065; 0.4838 0.7394 0.7457; 0.7373 0.5101 0.2582", "Hf": "0.0132 0.0094 0.5008; 0.9799 0.2420 0.2484; 0.9859 0.2403 0.7514; 0.0157 0.5098 0.9984; 0.0136 0.5119 0.4998; 0.9806 0.7432 0.2521; 0.9815 0.7446 0.7525; 0.2268 0.0050 0.2510; 0.2333 0.0064 0.7504; 0.2612 0.2415 0.9926; 0.2627 0.2391 0.4998; 0.2363 0.5116 0.7453; 0.2713 0.7466 0.9942; 0.2659 0.7403 0.5022; 0.5198 0.0066 0.0001; 0.5134 0.9988 0.5069; 0.4844 0.2417 0.7506; 0.5159 0.5128 0.9888; 0.4871 0.7380 0.2462; 0.7372 0.0064 0.2481; 0.7344 0.0094 0.7503; 0.7687 0.2416 0.0013; 0.7686 0.2487 0.5050; 0.7324 0.5112 0.7488; 0.7665 0.7379 0.9997; 0.7615 0.7401 0.4988", "Mo": "0.2336 0.5117 0.2468; 0.4895 0.2369 0.2608", "O": "0.1388 0.1502 0.1280; 0.1128 0.1457 0.3759; 0.1339 0.1440 0.6235; 0.1211 0.1490 0.8731; 0.0688 0.4199 0.1898; 0.1910 0.4149 0.4169; 0.0709 0.4083 0.6739; 0.1833 0.4110 0.9282; 0.1480 0.6371 0.1310; 0.1157 0.6426 0.3721; 0.1306 0.6469 0.6247; 0.1176 0.6460 0.8774; 0.0671 0.9066 0.1806; 0.1816 0.9105 0.4291; 0.0653 0.9113 0.6789; 0.1831 0.9087 0.9258; 0.3958 0.1325 0.1340; 0.3634 0.1053 0.3730; 0.3823 0.1080 0.6239; 0.3670 0.1014 0.8801; 0.3035 0.3610 0.1850; 0.4361 0.3322 0.4111; 0.3183 0.3414 0.6725; 0.4289 0.3411 0.9281; 0.3819 0.5982 0.1246; 0.3519 0.6022 0.3607; 0.3777 0.6027 0.6164; 0.3687 0.6047 0.8718; 0.3203 0.8461 0.1742; 0.4322 0.8342 0.4268; 0.3169 0.8429 0.6745; 0.4359 0.8387 0.9337; 0.6361 0.1442 0.1284; 0.6057 0.1455 0.3683; 0.6337 0.1458 0.6207; 0.6158 0.1452 0.8752; 0.5484 0.3816 0.1802; 0.6815 0.4062 0.4300; 0.5681 0.4082 0.6852; 0.6812 0.4090 0.9327; 0.6289 0.6328 0.1231; 0.6141 0.6480 0.3739; 0.6353 0.6422 0.6229; 0.6203 0.6463 0.8725; 0.5663 0.9098 0.1808; 0.6827 0.9156 0.4314; 0.5665 0.9123 0.6807; 0.6844 0.9127 0.9342; 0.8839 0.1035 0.1262; 0.8613 0.1105 0.3755; 0.8849 0.1058 0.6260; 0.8653 0.1100 0.8729; 0.8180 0.3427 0.1783; 0.9378 0.3409 0.4313; 0.8202 0.3421 0.6812; 0.9369 0.3404 0.9324; 0.8916 0.6120 0.1222; 0.8665 0.6065 0.3764; 0.8833 0.6066 0.6247; 0.8681 0.6009 0.8747; 0.8116 0.8360 0.1828; 0.9306 0.8422 0.4286; 0.8151 0.8404 0.6794; 0.9293 0.8384 0.9287"}}, "notes_on_the_results": {"doubts": ["The cell that is listed as tetragonal is so only on average. It has distorted with the cell's own period, and only 42% of the Hf and Zr that could have eight bonds keep them. An undistorted tetragonal phase would lie higher."]}, "run_times": ["one phase's search with PET-MAD, and its r²SCAN+rVV10 relaxations in our DFT code, 20 runs (96 atoms): 169 to 676 s each on 8 vCPUs (AMD EPYC, AMD EPYC 9755, Intel Xeon).", "tighter r²SCAN+rVV10 relaxations of the phases in our DFT code, 15 runs (96 atoms): 65 to 102 s each on 8 vCPUs (AMD EPYC 9755).", "r²SCAN+rVV10 single points in our DFT code, with a search for lower electronic states and Bader charges (96 atoms): 1,953 s on 8 vCPUs (AMD EPYC 9755).", "the phases, bands and saddle relaxed again in r²SCAN, in our DFT code, with steps from PET-MAD (96 atoms): 2,391 s on 8 vCPUs (AMD EPYC 9755).", "tighter r²SCAN relaxations of the phases in our DFT code (96 atoms): 308 s on 8 vCPUs (AMD EPYC 9755).", "r²SCAN single points in our DFT code, with a search for lower electronic states (96 atoms): 1,048 s on 8 vCPUs (AMD EPYC 9755).", "the phases, bands and saddle relaxed again in PBEsol, in our DFT code, with steps from PET-MAD (96 atoms): 2,329 s on 8 vCPUs (AMD EPYC 9755).", "tighter PBEsol relaxations of the phases in our DFT code (96 atoms): 441 s on 8 vCPUs (AMD EPYC 9755).", "PBEsol single points in our DFT code, with a search for lower electronic states (96 atoms): 330 s on 8 vCPUs (AMD EPYC 9755).", "the phases, bands and saddle relaxed again in LDA, in our DFT code, with steps from PET-MAD (96 atoms): 2,381 s on 8 vCPUs (Intel Xeon 6975P-C).", "tighter LDA relaxations of the phases in our DFT code (96 atoms): 260 s on 8 vCPUs (AMD EPYC 9755).", "LDA single points in our DFT code, with a search for lower electronic states (96 atoms): 223 s on 8 vCPUs (AMD EPYC 9755).", "HSE06 single points in our DFT code, with a search for lower electronic states, 2 runs (96 atoms): 83 to 96 s each on one H100.", "r²SCAN+rVV10 single points in our DFT code, with a search for lower electronic states, 3 runs (96 atoms): 201 to 350 s each on 8 vCPUs (AMD EPYC 9755)."]}